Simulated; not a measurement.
{"material": "Ti₂N on O-terminated diamond(001)", "family": "contacts to diamond", "design": {"semiconductor": "diamond", "face": "(001)", "contact": "Ti2N", "termination": "O"}, "name": "Ti₂N on O-terminated diamond(001)", "semiconductor": "diamond", "semiconductor_face": "(001)", "contact": "Ti2N", "contact_structure": "relaxed from COD 1100031", "contact_space_group": "P4_2/mnm", "spin": "none, so any magnetic order is left out", "terminating_element": "O", "segregated_element": null, "method": "Periodic cells of alternating semiconductor and contact, each with two interfaces and its own orientation of the contact, which takes the strain. The learned potential PET-MAD chose each cell's endings and arrangement. Our DFT code then relaxed all but the semiconductor's middle in r²SCAN (PAW, 480 eV). A barrier joins r²SCAN's Fermi level to the bulk's HSE06 band edges through the electrostatic potential in that middle, with spin–orbit coupling in the valence edge. It and the interface energy are means of the cell's two interfaces. The interface energy is against the bulk semiconductor and the strained contact, whose strain energy is the learned potential's, at the chemical potentials given, which are in the middle of any range that is left free, and against the pure element for any added atoms. That with no reservoir has each cell at the potentials that favour it least, of those that the two crystals allow. A relaxation has settled once its forces are under 0.12 eV/Å and the next step promises under 0.03 eV, or once they are under 0.35 eV/Å and two steps have gained under 0.03 eV.", "check_against_measurements": {"summary": "This method failed its comparison with measurements on such contacts. Against published hole barriers of 38 contacts on bare or terminated diamond, it was 0.62 eV off (root mean square), and 0.31 eV too high on average. The difference between two contacts or terminations was 0.66 eV off, which ties with the 0.67 eV of predicting none. Compounds and interface energies are unchecked. That comparison came before terminated faces were made to keep their order, and a rerun of most of those cases was no better. The calculated gap is 5.30 eV, against a measured 5.47 (as quoted by Baumann and Nemanich, Journal of Applied Physics 83, 2072, 1998). So these values are this method's, and aren't known to be a real contact's.", "properties": {}}, "notes": ["with one cell, the barrier is that of the arrangement found, and another search could give a different one", "the interface energy includes the added atoms' binding, against their own gas or crystal, so it can be negative", "every interface is clean and at 0 K; the search lets the outer 3 to 4 Å of each crystal mix, which for a reactive metal can take up most or all of the contact, as that may be only 11 Å thick", "the search is short and can miss the lowest arrangement, and the barriers have no image lowering or band bending", "the k-mesh is shifted to leave out the zone's centre, so states at a band's very edge aren't sampled; a negative barrier means that the Fermi level lies in the band, and its size is rough", "VASP supplied the band edges' small steps from the k-mesh to the true extrema, and the spin–orbit shift", "each face has one terminating atom for each of its outer atoms, and the search favoured arrangements that keep that layer on it under the contact"], "electron_barrier_eV": 3.11, "hole_barrier_eV": 2.19, "hse06_band_gap_eV": 5.3, "interface_energy_J_per_m2": -4.32, "interface_energy_with_no_reservoir_J_per_m2": -3.12, "values_are": "means over the cells", "cells_without_a_result": 0, "barrier_standard_error_eV": 0.52, "barrier_standard_error_is": "from the 0.52 eV by which such a contact's cells usually scatter", "chemical_potentials_against_the_elements_eV": {"C": 0.0, "Ti": -1.1, "N": -2.2}, "cells": [{"contact_face": "(100)", "contact_strains_percent": [2.0, -2.8], "area_angstrom2": 44.4, "formula": "C126N18O14Ti42", "electron_barrier_eV": 3.11, "hole_barrier_eV": 2.19, "interface_energy_J_per_m2": -4.32, "k_mesh": [6, 4, 1], "largest_force_eV_per_angstrom": 0.305, "relaxation_settled": true, "thickest_mixed_layer_angstrom": 0.0, "contact_atoms": 60, "contact_atoms_over_3.6_angstrom_from_the_semiconductors": 48, "structure_from_the_learned_potential": {"lattice_angstrom": [[2.518, 5.035, 0.0], [-7.553, 2.518, 0.0], [3.26, 0.046, 35.198]], "species": ["Ti", "Ti", "Ti", "Ti", "Ti", "Ti", "N", "N", "N", "Ti", "Ti", "Ti", "Ti", "Ti", "Ti", "O", "O", "O", "O", "O", "O", "O", "C", "C", "C", "C", "C", "C", "C", "C", "C", "C", "C", "C", "C", "C", "C", "C", "C", "C", "C", "C", "C", "C", "C", "C", "C", "C", "C", "C", "C", "C", "C", "C", "C", "C", "C", "C", "C", "C", "C", "C", "C", "C", "C", "C", "C", "C", "C", "C", "C", "C", "C", "C", "C", "C", "C", "C", "C", "C", "C", "C", "C", "C", "C", "C", "C", "C", "C", "C", "C", "C", "C", "C", "C", "C", "C", "C", "C", "C", "C", "C", "C", "C", "C", "C", "C", "C", "C", "C", "C", "C", "C", "C", "C", "C", "C", "C", "C", "C", "C", "C", "C", "C", "C", "C", "C", "C", "C", "C", "C", "C", "C", "C", "C", "C", "C", "C", "C", "C", "C", "C", "C", "C", "C", "C", "C", "C", "O", "O", "O", "O", "O", "O", "O", "Ti", "Ti", "Ti", "Ti", "Ti", "Ti", "N", "N", "N", "Ti", "Ti", "Ti", "Ti", "Ti", "Ti", "N", "N", "N", "Ti", "Ti", "Ti", "Ti", "Ti", "Ti", "N", "N", "N", "Ti", "Ti", "Ti", "Ti", "Ti", "Ti", "N", "N", "N", "Ti", "Ti", "Ti", "Ti", "Ti", "Ti", "N", "N", "N"], "cartesian_positions_angstrom": [[-0.396, 2.293, -13.343], [-6.311, 2.267, -13.296], [-2.104, 4.787, -13.296], [-5.039, 4.81, -12.89], [-3.32, 2.266, -12.887], [0.887, 4.826, -12.828], [-5.065, 2.969, -11.875], [-0.861, 5.52, -11.862], [0.808, 3.04, -11.821], [-0.866, 3.726, -10.839], [-6.613, 3.81, -10.785], [-3.71, 3.808, -10.683], [-2.469, 6.306, -10.643], [-5.281, 6.279, -10.461], [-2.27, 1.245, -10.341], [-6.317, 2.418, -9.338], [-1.218, 5.127, -9.313], [-3.784, 5.15, -9.303], [-3.734, 2.424, -9.295], [1.25, 2.548, -9.239], [-1.24, 2.587, -9.233], [1.278, 5.022, -9.227], [-3.784, 7.118, -7.968], [-3.788, 5.492, -7.95], [-1.244, 5.452, -7.946], [-3.755, 2.066, -7.944], [-1.253, 2.521, -7.944], [1.242, 2.956, -7.93], [1.243, 4.616, -7.917], [-2.506, 2.456, -7.149], [-2.528, 5.115, -7.151], [-5.029, 2.434, -7.16], [-0.008, 2.574, -7.143], [-5.042, 5.12, -7.131], [-5.035, 7.482, -7.128], [0.001, 5.036, -7.105], [-5.027, 3.772, -6.322], [-2.537, 3.797, -6.291], [0.023, 1.247, -6.28], [-2.464, 1.24, -6.191], [-0.058, 3.794, -6.194], [-2.517, 6.293, -6.16], [-5.038, 6.3, -6.155], [-3.78, 3.781, -5.38], [-6.279, 3.775, -5.384], [-1.231, 1.253, -5.333], [-1.283, 3.779, -5.339], [-3.765, 1.26, -5.315], [1.245, 3.783, -5.312], [-3.783, 6.299, -5.294], [-3.773, 2.526, -4.456], [1.252, 2.514, -4.456], [-1.262, 2.517, -4.452], [-3.778, 5.034, -4.446], [-6.29, 2.529, -4.444], [-1.264, 5.035, -4.442], [1.263, 5.034, -4.436], [0.0, 0.0, -3.561], [0.0, 2.518, -3.561], [-5.036, 2.518, -3.561], [-5.036, 5.036, -3.561], [0.0, 5.036, -3.561], [-2.518, 2.518, -3.561], [-2.518, 5.036, -3.561], [0.0, 1.259, -2.67], [0.0, 3.777, -2.67], [-5.036, 3.777, -2.67], [-5.036, 6.294, -2.67], [-2.518, 1.259, -2.67], [-2.518, 3.777, -2.67], [-2.518, 6.294, -2.67], [-3.777, 6.294, -1.78], [-6.294, 3.777, -1.78], [-3.777, 1.259, -1.78], [-3.777, 3.777, -1.78], [1.259, 3.777, -1.78], [-1.259, 1.259, -1.78], [-1.259, 3.777, -1.78], [-6.294, 2.518, -0.89], [1.259, 2.518, -0.89], [-3.777, 2.518, -0.89], [-3.777, 5.036, -0.89], [1.259, 5.036, -0.89], [-1.259, 2.518, -0.89], [-1.259, 5.036, -0.89], [-2.518, 5.036, 0.0], [-5.036, 2.518, 0.0], [0.0, 5.036, 0.0], [-2.518, 2.518, 0.0], [-5.036, 5.036, 0.0], [0.0, 0.0, 0.0], [0.0, 2.518, 0.0], [-2.518, 6.294, 0.89], [-5.036, 3.777, 0.89], [-2.518, 1.259, 0.89], [-2.518, 3.777, 0.89], [-5.036, 6.294, 0.89], [0.0, 1.259, 0.89], [0.0, 3.777, 0.89], [-1.259, 3.777, 1.78], [-3.777, 1.259, 1.78], [1.259, 3.777, 1.78], [-1.259, 1.259, 1.78], [-3.777, 3.777, 1.78], [-3.777, 6.294, 1.78], [-6.294, 3.777, 1.78], [-1.259, 5.036, 2.67], [-3.777, 2.518, 2.67], [1.259, 5.036, 2.67], [-1.259, 2.518, 2.67], [-3.777, 5.036, 2.67], [-6.294, 2.518, 2.67], [1.259, 2.518, 2.67], [0.0, 2.518, 3.561], [0.0, 5.036, 3.561], [-5.036, 5.036, 3.561], [0.0, 0.0, 3.561], [-2.518, 2.518, 3.561], [-2.518, 5.036, 3.561], [-5.036, 2.518, 3.561], [-2.514, 3.775, 4.406], [0.012, 3.775, 4.426], [-5.062, 3.783, 4.426], [-0.018, 1.257, 4.46], [-5.013, 6.291, 4.46], [-2.509, 6.294, 4.491], [-2.527, 1.262, 4.488], [-1.25, 3.772, 5.263], [-3.785, 3.778, 5.255], [-6.35, 3.791, 5.328], [1.305, 3.757, 5.316], [-3.754, 6.284, 5.398], [-1.282, 1.269, 5.387], [-1.255, 6.292, 5.421], [-1.262, 2.586, 6.228], [-3.787, 2.603, 6.233], [-3.776, 4.963, 6.231], [-1.252, 4.948, 6.233], [1.257, 2.518, 6.235], [1.255, 4.976, 6.268], [-6.312, 2.561, 6.291], [-2.521, 2.958, 7.018], [-5.048, 4.619, 7.043], [-2.503, 4.601, 7.035], [-5.044, 2.968, 7.063], [0.006, 4.568, 7.058], [-5.05, 7.531, 7.077], [-0.002, 2.92, 7.07], [-2.576, 2.536, 8.32], [-0.015, 4.986, 8.36], [-2.485, 5.004, 8.361], [-5.028, 4.983, 8.401], [-0.042, 0.19, 8.404], [-5.037, 2.642, 8.426], [-0.074, 2.529, 8.43], [-1.586, 1.273, 9.472], [-3.614, 3.791, 9.479], [-6.327, 3.837, 9.714], [-5.049, 6.372, 9.797], [-2.225, 6.287, 9.911], [-0.473, 3.826, 9.942], [-0.541, 5.61, 10.882], [1.129, 3.012, 10.96], [-4.745, 3.034, 10.972], [-2.962, 2.351, 11.886], [1.158, 4.861, 11.968], [-4.684, 4.824, 11.977], [-5.982, 2.311, 12.383], [-0.112, 2.314, 12.388], [-1.748, 4.864, 12.432], [-0.093, 0.548, 13.409], [-1.766, 3.076, 13.412], [-3.438, 5.592, 13.422], [-1.801, 1.286, 14.405], [-3.462, 3.798, 14.414], [-5.142, 6.321, 14.427], [-6.404, 3.803, 14.894], [-0.53, 3.803, 14.901], [-2.211, 6.316, 14.913], [1.165, 3.066, 15.902], [-0.511, 5.585, 15.904], [-4.709, 3.069, 15.899], [1.182, 4.851, 16.9], [-3.012, 2.334, 16.899], [-4.692, 4.85, 16.898], [-0.075, 2.334, 17.386], [-1.755, 4.853, 17.388], [-5.951, 2.336, 17.385], [-0.093, 0.553, 18.387], [-1.772, 3.068, 18.385], [-3.449, 5.586, 18.383], [-1.787, 1.288, 19.39], [-3.466, 3.804, 19.387], [-5.144, 6.32, 19.376], [-6.399, 3.802, 19.869], [-0.522, 3.806, 19.856], [-2.214, 6.323, 19.872], [1.18, 3.079, 20.864], [-0.508, 5.587, 20.876], [-4.703, 3.072, 20.874]]}, "structure_relaxed_in_r2scan": {"lattice_angstrom": [[2.518, 5.035, 0.0], [-7.553, 2.518, 0.0], [3.29, 0.033, 35.208]], "species": ["Ti", "Ti", "Ti", "Ti", "Ti", "Ti", "N", "N", "N", "Ti", "Ti", "Ti", "Ti", "Ti", "Ti", "O", "O", "O", "O", "O", "O", "O", "C", "C", "C", "C", "C", "C", "C", "C", "C", "C", "C", "C", "C", "C", "C", "C", "C", "C", "C", "C", "C", "C", "C", "C", "C", "C", "C", "C", "C", "C", "C", "C", "C", "C", "C", "C", "C", "C", "C", "C", "C", "C", "C", "C", "C", "C", "C", "C", "C", "C", "C", "C", "C", "C", "C", "C", "C", "C", "C", "C", "C", "C", "C", "C", "C", "C", "C", "C", "C", "C", "C", "C", "C", "C", "C", "C", "C", "C", "C", "C", "C", "C", "C", "C", "C", "C", "C", "C", "C", "C", "C", "C", "C", "C", "C", "C", "C", "C", "C", "C", "C", "C", "C", "C", "C", "C", "C", "C", "C", "C", "C", "C", "C", "C", "C", "C", "C", "C", "C", "C", "C", "C", "C", "C", "C", "C", "O", "O", "O", "O", "O", "O", "O", "Ti", "Ti", "Ti", "Ti", "Ti", "Ti", "N", "N", "N", "Ti", "Ti", "Ti", "Ti", "Ti", "Ti", "N", "N", "N", "Ti", "Ti", "Ti", "Ti", "Ti", "Ti", "N", "N", "N", "Ti", "Ti", "Ti", "Ti", "Ti", "Ti", "N", "N", "N", "Ti", "Ti", "Ti", "Ti", "Ti", "Ti", "N", "N", "N"], "cartesian_positions_angstrom": [[-0.376, 2.327, -13.357], [-6.297, 2.287, -13.322], [-2.092, 4.812, -13.313], [-5.023, 4.809, -12.88], [-3.294, 2.291, -12.873], [0.905, 4.862, -12.808], [-5.092, 2.966, -11.87], [-0.845, 5.538, -11.869], [0.828, 3.052, -11.83], [-0.884, 3.726, -10.83], [-6.681, 3.829, -10.791], [-3.754, 3.815, -10.668], [-2.459, 6.278, -10.699], [-5.291, 6.279, -10.501], [-2.275, 1.245, -10.363], [-6.306, 2.43, -9.344], [-1.209, 5.123, -9.321], [-3.778, 5.146, -9.286], [-3.744, 2.418, -9.288], [1.242, 2.562, -9.249], [-1.236, 2.637, -9.274], [1.299, 5.032, -9.225], [-3.782, 7.126, -7.975], [-3.778, 5.489, -7.949], [-1.24, 5.436, -7.958], [-3.763, 2.071, -7.951], [-1.253, 2.518, -7.965], [1.237, 2.952, -7.939], [1.251, 4.627, -7.919], [-2.505, 2.464, -7.164], [-2.519, 5.107, -7.144], [-5.031, 2.442, -7.156], [-0.014, 2.561, -7.146], [-5.041, 5.121, -7.135], [-5.032, 7.486, -7.122], [0.0, 5.032, -7.111], [-5.034, 3.779, -6.327], [-2.543, 3.786, -6.294], [0.029, 1.25, -6.278], [-2.472, 1.246, -6.206], [-0.059, 3.788, -6.199], [-2.513, 6.294, -6.164], [-5.032, 6.299, -6.154], [-3.788, 3.781, -5.389], [-6.277, 3.774, -5.38], [-1.236, 1.252, -5.348], [-1.29, 3.777, -5.342], [-3.761, 1.259, -5.318], [1.243, 3.785, -5.319], [-3.774, 6.292, -5.296], [-3.773, 2.527, -4.459], [1.255, 2.517, -4.458], [-1.26, 2.513, -4.454], [-3.778, 5.026, -4.448], [-6.288, 2.524, -4.449], [-1.265, 5.035, -4.444], [1.262, 5.038, -4.441], [0.0, 0.0, -3.561], [0.0, 2.518, -3.561], [-5.036, 2.518, -3.561], [-5.036, 5.036, -3.561], [0.0, 5.036, -3.561], [-2.518, 2.518, -3.561], [-2.518, 5.036, -3.561], [0.0, 1.259, -2.67], [0.0, 3.777, -2.67], [-5.036, 3.777, -2.67], [-5.036, 6.294, -2.67], [-2.518, 1.259, -2.67], [-2.518, 3.777, -2.67], [-2.518, 6.294, -2.67], [-3.777, 6.294, -1.78], [-6.294, 3.777, -1.78], [-3.777, 1.259, -1.78], [-3.777, 3.777, -1.78], [1.259, 3.777, -1.78], [-1.259, 1.259, -1.78], [-1.259, 3.777, -1.78], [-6.294, 2.518, -0.89], [1.259, 2.518, -0.89], [-3.777, 2.518, -0.89], [-3.777, 5.036, -0.89], [1.259, 5.036, -0.89], [-1.259, 2.518, -0.89], [-1.259, 5.036, -0.89], [-2.518, 5.036, 0.0], [-5.036, 2.518, 0.0], [0.0, 5.036, 0.0], [-2.518, 2.518, 0.0], [-5.036, 5.036, 0.0], [0.0, 0.0, 0.0], [0.0, 2.518, 0.0], [-2.518, 6.294, 0.89], [-5.036, 3.777, 0.89], [-2.518, 1.259, 0.89], [-2.518, 3.777, 0.89], [-5.036, 6.294, 0.89], [0.0, 1.259, 0.89], [0.0, 3.777, 0.89], [-1.259, 3.777, 1.78], [-3.777, 1.259, 1.78], [1.259, 3.777, 1.78], [-1.259, 1.259, 1.78], [-3.777, 3.777, 1.78], [-3.777, 6.294, 1.78], [-6.294, 3.777, 1.78], [-1.259, 5.036, 2.67], [-3.777, 2.518, 2.67], [1.259, 5.036, 2.67], [-1.259, 2.518, 2.67], [-3.777, 5.036, 2.67], [-6.294, 2.518, 2.67], [1.259, 2.518, 2.67], [0.0, 2.518, 3.561], [0.0, 5.036, 3.561], [-5.036, 5.036, 3.561], [0.0, 0.0, 3.561], [-2.518, 2.518, 3.561], [-2.518, 5.036, 3.561], [-5.036, 2.518, 3.561], [-2.518, 3.776, 4.409], [0.022, 3.772, 4.427], [-5.055, 3.781, 4.428], [-0.025, 1.259, 4.458], [-5.011, 6.292, 4.461], [-2.509, 6.29, 4.492], [-2.525, 1.265, 4.486], [-1.246, 3.778, 5.261], [-3.787, 3.778, 5.266], [-6.345, 3.787, 5.323], [1.309, 3.768, 5.327], [-3.754, 6.285, 5.402], [-1.286, 1.266, 5.391], [-1.255, 6.297, 5.421], [-1.258, 2.59, 6.23], [-3.783, 2.6, 6.243], [-3.77, 4.964, 6.237], [-1.244, 4.956, 6.237], [1.257, 2.515, 6.244], [1.267, 4.996, 6.272], [-6.306, 2.564, 6.284], [-2.514, 2.957, 7.03], [-5.041, 4.628, 7.056], [-2.498, 4.609, 7.047], [-5.046, 2.959, 7.079], [0.011, 4.581, 7.071], [-5.043, 7.564, 7.072], [0.0, 2.912, 7.079], [-2.547, 2.551, 8.336], [-0.028, 4.988, 8.372], [-2.48, 5.015, 8.37], [-5.004, 4.98, 8.404], [-0.045, 0.058, 8.399], [-5.03, 2.631, 8.433], [-0.046, 2.501, 8.438], [-1.522, 1.249, 9.472], [-3.592, 3.799, 9.523], [-6.295, 3.858, 9.777], [-4.978, 6.366, 9.83], [-2.186, 6.277, 9.917], [-0.476, 3.83, 9.963], [-0.479, 5.625, 10.889], [1.155, 3.016, 10.976], [-4.684, 3.049, 10.988], [-2.918, 2.354, 11.903], [1.187, 4.851, 11.973], [-4.655, 4.84, 12.0], [-5.94, 2.319, 12.402], [-0.063, 2.324, 12.429], [-1.694, 4.884, 12.453], [-0.071, 0.541, 13.429], [-1.734, 3.076, 13.432], [-3.407, 5.595, 13.445], [-1.782, 1.273, 14.405], [-3.438, 3.787, 14.412], [-5.12, 6.312, 14.426], [-6.388, 3.794, 14.92], [-0.508, 3.793, 14.934], [-2.191, 6.309, 14.939], [1.197, 3.065, 15.917], [-0.484, 5.584, 15.92], [-4.677, 3.072, 15.912], [1.225, 4.866, 16.889], [-2.967, 2.344, 16.884], [-4.654, 4.86, 16.889], [-0.035, 2.344, 17.417], [-1.714, 4.864, 17.424], [-5.905, 2.345, 17.415], [-0.062, 0.551, 18.392], [-1.741, 3.065, 18.391], [-3.42, 5.586, 18.385], [-1.778, 1.275, 19.378], [-3.449, 3.791, 19.376], [-5.13, 6.307, 19.366], [-6.38, 3.787, 19.9], [-0.507, 3.789, 19.888], [-2.202, 6.306, 19.9], [1.205, 3.082, 20.856], [-0.485, 5.58, 20.876], [-4.673, 3.071, 20.875]]}}], "notes_on_the_results": {"notes": ["the search could add or remove atoms at the chemical potentials given, as if from a reservoir, and the interface energy includes what that gained; had the two crystals been their only source, with pure elements left over, the same cells would give −3.12 J/m², or less if those elements reacted in turn"]}, "run_times": ["structure search with the learned potential PET-MAD, 2 runs (126 to 200 atoms): 1,056 to 1,571 s each on 16 vCPUs (AMD EPYC).", "r²SCAN relaxation in our DFT code (200 atoms): 457 s on 16 vCPUs (AMD EPYC).", "r²SCAN single point in our DFT code (200 atoms): 1,034 s on 16 vCPUs (Intel Xeon)."]}